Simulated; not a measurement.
{"formula": "BaZnAsF", "space_group": "P4/nmm", "property": "band gap under pressure", "method": {"name": "r²SCAN, from cells of slightly less and more volume with the shape and atoms relaxed, at 0 K", "program": "dft", "known_error": "In our tests of r²SCAN on nine mostly stiff crystals without moments, the gap's dE/d ln V was on average 1.0 eV from the measured one and its dE/dP 7 meV per GPa, though a soft crystal's error per GPa can be many times that."}, "caution": "Some of these results are doubtful; see the notes after them.", "values": {"gap_slope_with_pressure_meV_per_GPa": -0.2, "gap_slope_with_log_volume_eV": 0.01, "least_direct_gap_slope_with_log_volume_eV": 0.01, "hydrostatic_bulk_modulus_GPa": 54.9}, "structure": {"origin_choice": 2, "cell": {"a": 4.234, "c": 9.566}, "sites": [["Ba", "2c", 0.25, 0.25, 0.3366], ["Zn", "2a", 0.75, 0.25, 0], ["As", "2c", 0.25, 0.25, 0.8455], ["F", "2b", 0.75, 0.25, 0.5]], "relaxed_in": "r²SCAN", "starting_structure": "a calculated one from the Materials Project"}, "measured": ["The measured bulk modulus is 56 GPa, at room temperature, by x-ray diffraction under pressure, on a polycrystal (Chen et al., Chinese Physics B, 2016).", "A bulk modulus that is fitted to volumes under pressure depends on how fast the fit lets it rise with pressure, and can be off by several per cent. At room temperature it also tends to lie below its value at 0 K."], "ground_state": {"method": "r²SCAN", "program": "dft", "energy_above_hull_meV_per_atom": 0, "band_gap_eV": 0.59, "magnetic_order": "none"}, "notes_on_the_results": {"notes": ["With 2% less and more volume (steps of 0.02 in ln V), and the shape and atoms relaxed, the pressure changes by +1.15 and −1.05 GPa, which is a bulk modulus of 54.9 GPa. Each 1% of volume changes a by 0.28% and c by 0.44%.", "The r²SCAN gap changes by −2 meV when squeezed and by −2 meV when stretched, so dE/d ln V is 0.01 eV and dE/dP is −0.2 meV per GPa. The two sides differ, so that slope is rough.", "The gap stays direct, so the least direct gap has nearly the same slope.", "A slope of under 1 eV in the volume is within the method's error, so even its sign is unsure.", "The remaining notes are on the crystal's structure and ground state.", "At its size, the gap in r²SCAN is typically 20 to 40% too narrow, by our tests, and can be under half the real one."]}, "run_times": {"this_property": ["r²SCAN relaxation in a fixed cell, 5 runs (8 atoms, 256 k-points): from 13 s (2 steps) to 21 s (3 steps) on 4 vCPUs, summing to 82 s.", "r²SCAN single point with band energies, 3 runs (8 atoms, 128 k-points, bands at 30 k-points): 10 to 12 s each on 4 vCPUs, summing to 32 s.", "Together these used 7.6 vCPU-minutes."]}}